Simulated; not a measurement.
{"formula": "Ga2Se3", "space_group": "Cc", "property": "the gap, split-off energies, and Rashba and valley splittings of an insulator", "method": {"name": "a study of the band edges with spin–orbit coupling, starting from the crystal as relaxed in r²SCAN", "program": "dft", "settings": {"functional": "r2SCAN"}, "run_in": "r²SCAN with spin–orbit coupling", "as_run": ["The DFT code calculated the crystal again in r²SCAN with spin–orbit coupling, self-consistently and with no atom moved."], "in_general": "The DFT code finds the band edges self-consistently with spin–orbit coupling, on the ground state's structure. A Rashba or other linear coefficient is half the slope at which the spins' branches part, from where time reversal joins them. In r²SCAN, split-off energies lie typically 5% under the measurements in Carrier and Wei (arXiv:cond-mat/0403409). One giant Rashba splitting matches Sakano's photoemission (arXiv:1205.3005). The gaps are too narrow. The DFT code gives the levels and spins. Our own scripts take their differences and slopes, and take the crystal field out of a split-off energy by Hopfield's model."}, "notes": ["The DFT code calculated the crystal again in r²SCAN with spin–orbit coupling, self-consistently and with no atom moved."], "caution": "Some of these results are doubtful; see the notes after them.", "values": {"band_gap_with_spin–orbit_coupling_in_r²SCAN_in_eV": 1.58, "split-off_energy_of_the_valence_edge_in_r²SCAN_in_eV": null, "spin_splitting_at_the_valence_edge_in_r²SCAN_in_meV": 7, "linear_coefficient_of_the_valence_edge's_spin_splitting_in_r²SCAN_in_eV_Å": 0.17, "share_of_Rashba's_pattern_in_the_valence_edge's_spins_in_r²SCAN_in_%": 30, "share_of_the_valence_edge's_spins_on_one_axis_in_r²SCAN_in_%": 93, "overall_share_of_the_valence_edge's_spins_on_one_axis_in_r²SCAN_in_%": 92, "split-off_energy_of_the_conduction_edge_in_r²SCAN_in_eV": null, "spin_splitting_at_the_conduction_edge_in_r²SCAN_in_meV": 0, "linear_coefficient_of_the_conduction_edge's_spin_splitting_in_r²SCAN_in_eV_Å": 0.09, "share_of_Rashba's_pattern_in_the_conduction_edge's_spins_in_r²SCAN_in_%": 63, "share_of_the_conduction_edge's_spins_on_one_axis_in_r²SCAN_in_%": 92, "overall_share_of_the_conduction_edge's_spins_on_one_axis_in_r²SCAN_in_%": 92, "valley_splitting_of_the_valence_edge_in_r²SCAN_in_meV": 0}, "structure": {"cell": {"a": 6.727, "b": 11.829, "c": 6.696, "beta": 108.6}, "sites": [["Ga", "4a", 0, 0.085, 0], ["Ga", "4a", 0.032, 0.2514, 0.5036], ["Se", "4a", 0.1342, 0.4146, 0.3631], ["Se", "4a", 0.145, 0.2565, 0.8898], ["Se", "4a", 0.1617, 0.0782, 0.3849]], "relaxed_in": "r²SCAN", "starting_structure": "a measured one from the Crystallography Open Database"}, "notes_on_the_results": {"notes": ["Band gap with the coupling: 1.58 eV, indirect, from a point near k = (0, 0.04, 0) to Γ, against 1.62 eV without it. At the conduction edge's k-point the direct gap is only 1.0 meV wider. Here k is in the reciprocal axes of the conventional cell.", "Without the coupling, the valence edge at Γ has three levels within 539 meV. With it, the second pair of levels there lies 246 meV lower than the first, and the third 625 meV lower. The closest fit to one threefold level has a split-off energy of 283 meV. That doesn't count as a value, since levels so far apart may be unrelated, and fit by chance.", "Without the coupling, the conduction edge isn't a threefold level that lies clear of the other bands, so it gets no split-off energy.", "Spins at the valence edge: the band's two branches lie 7.2 meV apart. The edge lies 0.022 Å⁻¹ from Γ, where time reversal makes them meet, and 1.0 meV higher than the band there. Near Γ they part by 2αk, with a linear coefficient α of 0.17 eV Å along [0 1 0], 0.05 roughly along [1 0 1], and next to nothing at right angles to both. The spins keep mostly to one axis, roughly along [3 0 1]. Their component along it makes up 93% of their squared length, with each direction of k weighted by its splitting squared. By the same measure, Rashba's pattern makes up 30%.", "Spins at the conduction edge: the band's two branches lie within 1 meV of each other. Near Γ they part by 2αk, with a linear coefficient α of 0.09 eV Å along [1 0 1] and next to nothing across it. The spins keep mostly to one axis, along [0 1 0]. Their component along it makes up 92% of their squared length, with each direction of k weighted by its splitting squared. By the same measure, Rashba's pattern makes up 63%."]}, "run_times": {"this_calculation": ["r²SCAN+SOC single point with band energies (10 atoms, 36 k-points, with a search for the band edges over many further k-points): 30 s on 16 vCPUs (AMD EPYC)."]}}